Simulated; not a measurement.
{"about": "The threshold displacement energy is the least kinetic energy that one atom of a crystal has to be given for a defect to be left behind. It decides which ions and electrons damage the crystal in plasma etching, ion implantation and electron microscopy, and it depends strongly on the direction of the kick.", "case": "W, bonded to 6 Se, in WSe2 (2H structure), kicked in one direction (random direction 1, along [−0.32 1 −0.68 −0.47], 16° from pointing at a bonded neighbour)", "series": ["Displacing W, bonded to 6 Se, in WSe2 (2H structure), as the kick's direction (indexed in hexagonal axes) changes", "Displacing an atom A, bonded to 6 X, in crystals AX2 of the 2H structure, with the kick's direction fixed (random direction 1, along [−0.32 1 −0.68 −0.47], 16° from pointing at a bonded neighbour), as the crystal changes"], "method": "Born–Oppenheimer molecular dynamics in r²SCAN, in VASP (plane waves to 300 eV, the PAW files W_sv, Se, the Γ point alone, no spin, and Gaussian smearing of 0.1 eV), in a cell of 150 atoms at the lattice constants of r²SCAN+rVV10. One atom of the relaxed crystal is given the kick, and our own velocity Verlet integrator moves the atoms on VASP's forces. Friction on the half of the atoms that lie farthest from the kick stands in for the rest of the crystal. A trajectory ends once every atom is back on a site of its own element, though not necessarily its first one, or once the damage has stopped changing. What is left is then relaxed, and counts as damage if an atom is still out of place and the cell lies over 0.5 eV above the perfect one. The kick is raised in strides of 20%, or more while no atom gets far, and the first stride that leaves damage is halved. Where an atom first went over 1.8 bonds and came back, at under two thirds of the threshold, the kicks 9.5% on either side are tried too. This is the bulk crystal, in which the next layer stops an atom that would leave a monolayer.", "limits": "The nuclei are classical and start at rest, with no thermal or zero-point motion, which would blur the threshold. The electrons stay in their lowest state without spin, so excited states and doping play no part. The cell as a whole is neutral, though a vacancy and an interstitial in it can take opposite charges. Damage counts as lasting if it's still there at the end, however small the barrier to its healing, so much of it may not survive at room temperature. A stronger kick doesn't always leave more damage, and a narrow window of damage can be missed between the kicks that were tried, or below them.", "tests_of_the_method": "The cell's size, the friction and the rules for ending a trajectory were tested without DFT, on 180 thresholds in eight classical models of Si, diamond, SiC, GaN, CdTe, quartz and MgO, against longer runs in cells of about 4,000 atoms with no friction, and with the damage relaxed in both. Of the thresholds for any damage, 60% were the same and 86% within 20%, but 8% differed by over a factor of 1.5, and those for a vacancy and an interstitial did about as well. In the same models a search in steps of 9.5% found a lower window of damage in a tenth of the cases, a median 30% lower. The PAW files' errors at short range are from two free atoms' energy in r²SCAN, in VASP at 400 eV, less that with all electrons, in PySCF. Of 24 relaxed vacancy–interstitial pairs that were drawn at random (in Al2O3, AlN, GaAs, Ge, MgO, Si3N4, SiC, SiGe, SiO2), and run for 0.5 ps at about 250 K, 24 lasted. ", "lab_check": "In crystals of this sort these thresholds haven't been checked against measurements. In oxides, the same method's least thresholds for O came out 60% and 72% under two measured ones.", "crystal_in_r²SCAN": {"name": "WSe2 (2H structure)", "axes_in_which_directions_are_indexed_Å": {"a": [3.305, 0.0, 0.0], "b": [-1.653, 2.863, 0.0], "c": [0.0, 0.0, 13.18]}, "volume_per_atom_Å³": 20.78, "masses_Da": {"W": 183.84, "Se": 78.97}, "shortest_distance_between_the_supercell's_images_Å": 15.8, "the_struck_atom's_bonds_Å": {"Se": [2.53, 2.53, 2.53, 2.53, 2.53, 2.53]}, "note": "The cell, and so its axes and volume, are r²SCAN+rVV10's.", "the_struck_atom's_Bader_charge": 1.09, "mean_Bader_charges": {"W": 1.09, "Se": -0.55}}, "direction": {"name": "random direction 1, along [−0.32 1 −0.68 −0.47], 16° from pointing at a bonded neighbour", "unit_vector": [-0.201, 0.598, -0.776], "atoms_near_its_line": [{"element": "Se", "ahead_Å": 0.39, "aside_Å": 2.5}, {"element": "Se", "ahead_Å": 1.05, "aside_Å": 2.3}, {"element": "Se", "ahead_Å": 2.43, "aside_Å": 0.7}]}, "threshold_displacement_energy_in_r²SCAN": {"for_any_lasting_damage": {"eV": 28.4, "between_eV": [27.1, 29.7]}, "for_a_vacancy_and_an_interstitial": {"eV": 37.4, "between_eV": [35.7, 39.1]}, "about": "Each is the middle of the two kicks that it lies between. The second needs an empty site: one that is left over when as many sites as possible are each given an atom of their own, within 0.8 of their shortest bond, or 0.65 for an atom of another element that has a nearer site. The second is usually sought up to three times the first, or 153 eV. The first also counts switched bonds and swapped atoms, if they cost over 0.5 eV. Either counts damage among any of the crystal's elements, and not only the struck one."}, "kicks_tried_in_r²SCAN": [{"kick_eV": 6.91, "outcome": "no damage: the crystal healed", "farthest_move_of_the_struck_atom_Å": 0.8, "most_kinetic_energy_of_another_atom_eV": 2.7, "fs": 190, "steps": 35, "drift_in_energy_as_percent_of_the_kick": 0.2}, {"kick_eV": 9.95, "outcome": "no damage: the crystal healed", "farthest_move_of_the_struck_atom_Å": 1.0, "most_kinetic_energy_of_another_atom_eV": 4.2, "fs": 260, "steps": 50, "drift_in_energy_as_percent_of_the_kick": -0.4}, {"kick_eV": 14.3, "outcome": "no damage: the crystal healed", "farthest_move_of_the_struck_atom_Å": 1.89, "most_kinetic_energy_of_another_atom_eV": 6.6, "fs": 465, "steps": 86, "drift_in_energy_as_percent_of_the_kick": -0.6}, {"kick_eV": 17.2, "outcome": "no damage: the crystal healed", "farthest_move_of_the_struck_atom_Å": 2.58, "most_kinetic_energy_of_another_atom_eV": 8.2, "fs": 494, "steps": 101, "drift_in_energy_as_percent_of_the_kick": -0.4}, {"kick_eV": 20.6, "outcome": "no damage: the crystal healed", "farthest_move_of_the_struck_atom_Å": 3.04, "most_kinetic_energy_of_another_atom_eV": 10.1, "fs": 456, "steps": 92, "drift_in_energy_as_percent_of_the_kick": -0.1}, {"kick_eV": 24.8, "outcome": "no damage: the crystal healed", "farthest_move_of_the_struck_atom_Å": 3.63, "most_kinetic_energy_of_another_atom_eV": 12.5, "fs": 673, "steps": 122, "drift_in_energy_as_percent_of_the_kick": -0.9}, {"kick_eV": 27.1, "outcome": "no damage: the crystal healed", "farthest_move_of_the_struck_atom_Å": 3.99, "most_kinetic_energy_of_another_atom_eV": 13.9, "fs": 893, "steps": 152, "drift_in_energy_as_percent_of_the_kick": -1.4}, {"kick_eV": 29.7, "outcome": "damage with no empty site (atoms between sites or sharing one: 1 Se; atoms on another element's site: 1 W)", "farthest_move_of_the_struck_atom_Å": 4.15, "most_kinetic_energy_of_another_atom_eV": 15.4, "stored_energy_eV": 8.57, "fs": 1887, "steps": 286, "drift_in_energy_as_percent_of_the_kick": -2.9}, {"kick_eV": 35.7, "outcome": "no damage: the crystal healed", "farthest_move_of_the_struck_atom_Å": 4.27, "most_kinetic_energy_of_another_atom_eV": 19.0, "fs": 1853, "steps": 292, "drift_in_energy_as_percent_of_the_kick": -2.2}, {"kick_eV": 39.1, "outcome": "damage (empty sites: 1 Se; atoms between sites or sharing one: 1 Se and 1 W; atoms that are shifted, but keep their neighbours: 1 Se)", "farthest_move_of_the_struck_atom_Å": 4.78, "most_kinetic_energy_of_another_atom_eV": 21.0, "stored_energy_eV": 14.1, "fs": 1217, "steps": 201, "drift_in_energy_as_percent_of_the_kick": -1.4}, {"kick_eV": 42.8, "outcome": "damage (empty sites: 1 Se; atoms between sites or sharing one: 1 Se)", "farthest_move_of_the_struck_atom_Å": 4.8, "most_kinetic_energy_of_another_atom_eV": 23.2, "stored_energy_eV": 6.83, "fs": 2621, "steps": 393, "drift_in_energy_as_percent_of_the_kick": -2.5}], "course_of_the_weakest_damaging_kick_in_r²SCAN": {"kick_eV": 29.7, "columns": ["fs", "the struck atom's distance from its site, Å", "its kinetic energy, eV", "the cell's potential energy, eV"], "rows": [[9.15, 0.5, 26.2, 3.4], [13.53, 0.72, 21.57, 7.34], [18.46, 0.94, 14.88, 10.98], [28.35, 1.25, 6.93, 8.33], [41.4, 1.57, 5.44, 9.34], [62.58, 2.07, 5.35, 13.95], [94.43, 2.76, 3.71, 20.15], [142.3, 3.55, 1.89, 20.46], [209.8, 4.03, 0.71, 21.93], [318.81, 4.0, 0.07, 19.82], [469.8, 3.96, 0.23, 18.38], [709.74, 3.06, 0.06, 17.35], [1062.24, 3.75, 0.21, 13.62], [1587.24, 3.34, 0.06, 12.1]], "highest_potential_energy": {"eV": 22.9, "as_percent_of_the_kick": 77, "fs": 187.3, "the_struck_atom's_distance_from_its_site_Å": 3.96}, "most_kinetic_energy_of_another_atom": {"element": "Se", "eV": 15.41, "fs": 34.0}, "closest_approaches_Å": {"Se–Se": 1.84, "Se–W": 1.81, "W–W": 2.32}, "error_of_the_PAW_files_for_two_free_atoms_that_close_as_percent_of_the_kick": {"Se–Se": 0.1, "Se–W": -0.1, "W–W": 0.2}}, "what_it_leaves_in_r²SCAN": {"kick_eV": 29.7, "the_struck_atom_ends": "on a site of Se, 3.4 Å from its start", "empty_sites": [], "atoms_out_of_place": 2, "those_atoms": [{"atom": "the struck W (number 0)", "moved_Å": 3.37, "nearest_site": "Se", "from_that_site_Å": 0.97, "neighbours_Å": [["Se", 2.33], ["W", 2.49], ["W", 2.53], ["Se", 2.59], ["Se", 2.65], ["Se", 3.2], ["W", 3.43], ["Se", 3.48]]}, {"atom": "another Se (number 94)", "moved_Å": 1.4, "nearest_site": "W", "from_that_site_Å": 1.21, "neighbours_Å": [["W", 2.33], ["Se", 2.56], ["Se", 2.67], ["W", 2.99], ["W", 3.19]]}], "atoms_that_took_a_like_atom's_site": 0, "stored_energy_eV": 8.57, "stored_as_percent_of_the_kick": 29}, "what_the_weakest_kick_that_empties_a_site_leaves_in_r²SCAN": {"kick_eV": 39.1, "the_struck_atom_ends": "between sites, 3.6 Å from its start", "empty_sites": [{"element": "Se", "from_the_struck_atom's_site_Å": 2.53}], "atoms_out_of_place": 3, "those_atoms": [{"atom": "another Se (number 94)", "moved_Å": 6.52, "nearest_site": "Se", "from_that_site_Å": 1.85, "from_the_nearest_empty_site_or_its_periodic_image_Å": 8.04, "neighbours_Å": [["Se", 2.31], ["Se", 2.33]]}, {"atom": "the struck W (number 0)", "moved_Å": 3.63, "nearest_site": "Se", "from_that_site_Å": 1.14, "from_the_nearest_empty_site_or_its_periodic_image_Å": 3.9, "neighbours_Å": [["Se", 2.42], ["Se", 2.56], ["Se", 2.57], ["W", 2.58], ["W", 2.6], ["Se", 3.27], ["Se", 3.3], ["Se", 3.33]]}, {"atom": "another Se (number 93)", "moved_Å": 2.27, "nearest_site": "W", "from_that_site_Å": 1.25, "from_the_nearest_empty_site_or_its_periodic_image_Å": 2.27, "neighbours_Å": [["W", 2.42], ["W", 2.52], ["W", 2.53]], "note": "It keeps the neighbours that it started with."}], "atoms_that_took_a_like_atom's_site": 0, "stored_energy_eV": 14.1, "stored_as_percent_of_the_kick": 36}, "energies_by_method": {"about": "Single points in VASP, without spin, on the r²SCAN structures from the kick of 29.7 eV, each less the perfect cell's energy in the same method. They show how far the methods agree on the energies behind the threshold, and aren't thresholds themselves.", "potential_energy_of_its_highest_frame": {"r²SCAN": {"eV": 22.9}, "PBEsol": {"eV": 21.45, "percent_over_r²SCAN": -6.3}, "RPBE": {"eV": 22.05, "percent_over_r²SCAN": -3.7}, "HSE06": {"eV": 23.71, "percent_over_r²SCAN": 3.5}, "with_other_settings": {"r²SCAN on four k-points": {"eV": 22.89, "percent_over_r²SCAN": 0.0}}, "the_methods_agree_on_its_sign": true}, "energy_stored_in_the_relaxed_damage": {"r²SCAN": {"eV": 8.56}, "PBEsol": {"eV": 8.11, "percent_over_r²SCAN": -5.3}, "RPBE": {"eV": 8.24, "percent_over_r²SCAN": -3.8}, "HSE06": {"eV": 9.14, "percent_over_r²SCAN": 6.7}, "with_other_settings": {"r²SCAN on four k-points": {"eV": 8.64, "percent_over_r²SCAN": 0.9}}, "the_methods_agree_on_its_sign": true}, "spin": "In r²SCAN, a start from parallel moments on the atoms around the damage finds no lower state with spin."}, "projectiles_from_r²SCAN's_threshold_for_any_damage": {"about": "The least energy with which each could hand a free atom of this element 28.4 eV, in one head-on collision. These aren't a real ion's thresholds: it loses energy on its way in and pushes on several atoms at once, but in a compound can hand on more by way of another element's atom.", "ions_eV": {"H": 1310.0, "He": 340.0, "B": 135.0, "F": 83.6, "Ar": 48.4, "As": 34.5, "Xe": 29.2}, "electron_keV": 1130.0}, "doubts": ["Some of these results are doubtful; see the notes after them."], "structures": {"about": "Lengths are in Å, positions are Cartesian, and atoms are counted from 0.", "primitive_cell": {"symbols": ["W", "W", "Se", "Se", "Se", "Se"], "cell": [[3.3054, 0.0, 0.0], [-1.6527, 2.8625, 0.0], [0.0, 0.0, 13.1797]], "positions": [[0.0, 1.9084, 3.2949], [1.6527, 0.9542, 9.8848], [0.0, 1.9084, 8.2177], [1.6527, 0.9542, 4.962], [1.6527, 0.9542, 1.6278], [0.0, 1.9084, 11.5519]]}, "struck_atom_of_the_primitive_cell": 0, "supercell_in_primitive_vectors": [[3, 2, -1], [2, 3, 1], [5, 0, 0]], "struck_atom_of_the_supercell": {"number": 0, "starts_at": [0.0, 1.909, 3.295]}, "supercell_after_the_kick_of_29.7_eV": {"symbols": ["W", "W", "Se", "Se", "Se", "Se", "W", "W", "Se", "Se", "Se", "Se", "W", "W", "Se", "Se", "Se", "Se", "W", "W", "Se", "Se", "Se", "Se", "W", "W", "Se", "Se", "Se", "Se", "W", "W", "Se", "Se", "Se", "Se", "W", "W", "Se", "Se", "Se", "Se", "W", "W", "Se", "Se", "Se", "Se", "W", "W", "Se", "Se", "Se", "Se", "W", "W", "Se", "Se", "Se", "Se", "W", "W", "Se", "Se", "Se", "Se", "W", "W", "Se", "Se", "Se", "Se", "W", "W", "Se", "Se", "Se", "Se", "W", "W", "Se", "Se", "Se", "Se", "W", "W", "Se", "Se", "Se", "Se", "W", "W", "Se", "Se", "Se", "Se", "W", "W", "Se", "Se", "Se", "Se", "W", "W", "Se", "Se", "Se", "Se", "W", "W", "Se", "Se", "Se", "Se", "W", "W", "Se", "Se", "Se", "Se", "W", "W", "Se", "Se", "Se", "Se", "W", "W", "Se", "Se", "Se", "Se", "W", "W", "Se", "Se", "Se", "Se", "W", "W", "Se", "Se", "Se", "Se", "W", "W", "Se", "Se", "Se", "Se"], "cell": [[6.6108, 5.7251, -13.1797], [1.6527, 8.5876, 13.1797], [16.5269, 0.0, 0.0]], "positions": [[-0.12, 4.77, 1.53], [1.65, 0.95, 9.88], [0.0, 1.9, 8.21], [1.62, 0.99, 4.81], [1.79, 0.86, 1.5], [0.0, 1.91, 11.55], [3.36, 1.83, 3.31], [4.96, 0.95, 9.89], [3.31, 1.9, 8.22], [5.0, 0.93, 4.97], [5.0, 0.95, 1.6], [3.3, 1.91, 11.55], [1.59, 4.92, 3.39], [3.31, 3.81, 9.88], [1.66, 4.77, 8.22], [3.27, 3.75, 4.96], [3.22, 3.81, 1.71], [1.65, 4.77, 11.54], [6.62, 1.91, 3.29], [8.27, 0.95, 9.9], [6.62, 1.9, 8.23], [8.26, 0.96, 4.96], [8.26, 0.97, 1.63], [6.61, 1.91, 11.56], [4.93, 4.77, 3.31], [6.61, 3.82, 9.89], [4.96, 4.76, 8.22], [6.6, 3.82, 4.96], [6.59, 3.83, 1.64], [4.96, 4.77, 11.55], [3.29, 7.65, 3.28], [4.96, 6.68, 9.88], [3.31, 7.63, 8.22], [4.93, 6.69, 4.96], [4.95, 6.66, 1.63], [3.31, 7.63, 11.54], [9.9, 1.91, 3.3], [11.57, 0.95, 9.89], [9.92, 1.9, 8.23], [11.51, 0.92, 4.98], [11.51, 0.95, 1.6], [9.92, 1.91, 11.56], [8.26, 4.78, 3.3], [9.92, 3.82, 9.89], [8.27, 4.77, 8.22], [9.92, 3.83, 4.96], [9.95, 3.84, 1.64], [8.26, 4.78, 11.55], [6.59, 7.63, 3.29], [8.27, 6.68, 9.88], [6.61, 7.63, 8.22], [8.25, 6.69, 4.96], [8.26, 6.68, 1.64], [6.61, 7.63, 11.55], [4.94, 10.5, 3.28], [6.61, 9.54, 9.88], [4.96, 10.5, 8.22], [6.6, 9.55, 4.94], [6.6, 9.53, 1.62], [4.96, 10.49, 11.55], [13.15, 1.8, 3.31], [14.88, 0.95, 9.88], [13.22, 1.9, 8.22], [14.91, 1.0, 4.78], [14.72, 0.85, 1.52], [13.23, 1.91, 11.55], [11.61, 4.78, 3.32], [13.22, 3.81, 9.89], [11.57, 4.77, 8.22], [13.23, 3.73, 4.99], [13.37, 3.8, 1.73], [11.57, 4.77, 11.55], [9.91, 7.64, 3.3], [11.57, 6.68, 9.89], [9.92, 7.63, 8.22], [11.56, 6.69, 4.98], [11.56, 6.67, 1.64], [9.92, 7.63, 11.55], [8.25, 10.5, 3.27], [9.92, 9.54, 9.88], [8.27, 10.5, 8.22], [9.9, 9.56, 4.95], [9.91, 9.53, 1.62], [8.26, 10.5, 11.55], [6.59, 13.32, 3.23], [8.27, 12.41, 9.88], [6.61, 13.36, 8.22], [8.25, 12.43, 4.91], [8.25, 12.38, 1.58], [6.62, 13.36, 11.55], [14.87, 4.98, 3.49], [16.53, 3.81, 9.88], [14.87, 4.77, 8.22], [16.5, 4.08, 5.13], [16.6, 2.59, 2.3], [14.88, 4.77, 11.55], [13.19, 7.68, 3.31], [14.87, 6.68, 9.89], [13.22, 7.64, 8.23], [14.85, 6.89, 5.04], [14.85, 6.85, 1.56], [13.22, 7.63, 11.55], [11.55, 10.52, 3.28], [13.22, 9.54, 9.89], [11.57, 10.5, 8.22], [13.19, 9.6, 4.96], [13.2, 9.57, 1.63], [11.57, 10.5, 11.55], [9.91, 13.33, 3.24], [11.57, 12.41, 9.89], [9.92, 13.36, 8.22], [11.55, 12.43, 4.94], [11.59, 12.4, 1.6], [9.91, 13.36, 11.55], [16.51, 7.72, 3.29], [18.18, 6.67, 9.88], [16.53, 7.63, 8.23], [18.17, 6.81, 5.0], [18.14, 6.78, 1.54], [16.53, 7.62, 11.55], [14.86, 10.52, 3.29], [16.53, 9.54, 9.89], [14.88, 10.5, 8.23], [16.52, 9.61, 4.96], [16.52, 9.61, 1.61], [14.87, 10.49, 11.56], [13.23, 13.37, 3.28], [14.88, 12.4, 9.91], [13.23, 13.35, 8.23], [14.87, 12.42, 4.95], [14.87, 12.42, 1.62], [13.22, 13.36, 11.56], [18.18, 10.52, 3.28], [19.84, 9.54, 9.89], [18.18, 10.49, 8.22], [19.84, 9.56, 4.95], [19.83, 9.55, 1.61], [18.19, 10.48, 11.55], [16.52, 13.37, 3.29], [18.19, 12.39, 9.89], [16.53, 13.36, 8.24], [18.17, 12.41, 4.95], [18.16, 12.42, 1.61], [16.56, 13.35, 11.57], [19.81, 13.36, 3.28], [21.49, 12.4, 9.89], [19.84, 13.36, 8.23], [21.48, 12.41, 4.93], [21.44, 12.38, 1.6], [19.83, 13.35, 11.56]]}}, "notes_on_the_results": {"doubts": ["At 29.7 eV a site of W is filled only by an atom of Se that is 0.48 bonds from it, and could also be called empty, so the threshold for a vacancy may rest on our rule for an empty site.", "At 39.1 eV an atom ends 0.90 bonds from its own site, close to where that site would count as empty or not, so the threshold for a vacancy may rest on our choice of that limit.", "The damage at 29.7 eV lies in a narrow window, since the next stronger kick that was tried, 35.7 eV, left none."]}, "run_times": ["r²SCAN+rVV10 relaxation of the crystal's own cell in VASP (6 atoms): 767 s on 16 vCPUs (AMD EPYC).", "r²SCAN relaxation in VASP (150 atoms): 704 s on 32 vCPUs (AMD EPYC).", "a leg of a r²SCAN trajectory in VASP, 16 runs (150 atoms): 871 to 7,291 s each on 32 vCPUs (AMD EPYC, Intel Xeon).", "r²SCAN relaxation after a trajectory, in VASP, 3 runs (150 atoms): 587 to 1,360 s each on 32 vCPUs (AMD EPYC, Intel Xeon).", "single points in VASP (r²SCAN, PBEsol, RPBE), 3 runs (150 atoms): 282 to 444 s each on 32 vCPUs (AMD EPYC).", "single point in VASP (r²SCAN), 4 runs (150 atoms): 423 to 1,612 s each on 32 vCPUs (AMD EPYC).", "single points in VASP (r²SCAN, HSE06), 3 runs (150 atoms): 3,222 to 5,465 s each on 32 vCPUs (AMD EPYC, Intel Xeon).", "r²SCAN single point in VASP, with Bader's charges by critic2 (150 atoms): 245 s on 32 vCPUs (AMD EPYC)."]}